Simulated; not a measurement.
{"material": "amorphous ZnSnO₃", "defect": "interstitial Na", "method": "These results are calculated by density functional theory, in the hybrid HSE06 unless a key names another functional. The film is modelled by 6 periodic cells, with no surface, which were chosen from 8 for a low energy and a wide gap. First the learned potential PET-MAD-S 1.6 quenched them from the melt at about 60 K/ps, with springs to keep hot anions from pairing. r²SCAN then aged each by keeping whichever of over 100 local disturbances lowered it, and r²SCAN+rVV10 relaxed it to zero stress. Plain r²SCAN then relaxed its atoms once more. Each site is a random hollow of a cell. The film only relaxes about the defect, and isn't melted or annealed with it, so an impurity that was there during growth may be bonded otherwise. The search can move the defect by a bond or more, and to another place at each charge. Our plane-wave PAW DFT code relaxed each charge at fixed volume and spin, first in r²SCAN (500 eV) from distorted starts and from the neighbouring charges' structures, and then in HSE06 (450 eV) from the best of those, at the k-point (¼, ¼, ¼), with Γ too for the band edges. Spin–orbit coupling and zero-point motion are left out. Charged cells have Kumagai and Oba's correction, and vertical levels that of Gake et al., both in our own code, with the film's dielectric constants from perturbation theory in r²SCAN, at Γ in one to three of its cells.", "known_error": "In our tests, mostly on vacancies, H and main-group guests in oxides and nitrides, a site's thermodynamic level in HSE06 moved by 0.05 eV in VASP at the same structures (root mean square), by 0.2 in a cell four times as large, and by 0.2 with 60% more starts, which moved a mean of six sites by 0.1. Most hardly moved, and a few by 1 eV or more. Those starts moved HSE06's vertical levels by 0.4 eV, and formation energies in both HSE06 and r²SCAN by 0.2, apart from two sites in Si₃N₄. Where we compared them, HSE06's gaps of such cells lay from about 1.5 eV under measured ones (SiO₂ and AlN) to about 1 over (Nb₂O₅), so whether a level near an edge is in a real film's gap isn't settled.", "check_against_measurements": "In HSE06, eleven vertical levels in amorphous oxides were 0.9 eV from measured absorption, photoemission and detrapping energies (root mean square), which misses our bar of 0.6, though an absorption also has the attraction that these leave out. The error in a change was 1.2 eV, against 2.1 for predicting none. HSE06's thermodynamic levels in two silicate glasses failed against redox potentials in melts: under 80% of pairs were in order, and changes were worse than predicting none. A melt compensates each charge and these cells don't, and the errors follow the defect's charge, by about 1 eV for each unit.", "definitions": "A level is the Fermi level at which two relaxed charges are equal in energy, whatever barrier lies between them. A vertical level keeps the atoms of its first charge, and has no attraction between electron and hole. Each method's edges are its own highest filled and lowest empty levels of the same cell with nothing added. They can be tail states, and they and the film's own traps can lie on the miscoordinated atoms that a fast quench leaves. U is the level at which a charge gains an electron less that at which it loses one. It is given only at sites where every carrier is on or beside the defect, and the spin on the Na changes in both steps with no bond between anions made or broken, so its mean needn't be the difference of the mean levels. A carrier counts as spread if under about half of it lies in a sphere of 15 atoms' volume. So small a cell can't hold a shallow, hydrogen-like state. A state with no unpaired electron is spin-restricted. Each method has its own state of each charge, which is the lowest that it found, except that one with a spread carrier has to be 0.7 eV lower to count, and one with a carrier trapped elsewhere 0.5 eV. Charges that weren't tried can be lower, as the film itself can trap further carriers. A bond is any contact within 0.45 Å of the covalent radii's sum that no third atom bridges at over 80°. Formation energies have the Fermi level at the method's own valence edge, and exchange atoms with bcc Na. They leave out what the glass itself gained, where undoing the defect shows a gain. If the Na held all the change, its formal valence would be the charge. An atom's spin or share is that in its Voronoi cell.", "charges_tried": ["+1", "0"], "site": "3 of 6", "place_angstrom": [2.25, 10.15, 0.52], "the_host_cells_atoms_by_number_of_bonds_in_r2scan": {"O": {"2": 1, "3": 41, "4": 21}, "Sn": {"5": 8, "6": 13}, "Zn": {"3": 1, "4": 14, "5": 4, "6": 2}}, "structure_before_relaxing_made_from_the_r2scan_host": {"lattice_angstrom": [[10.747, 0.144, -0.182], [0.147, 10.526, 0.049], [-0.184, 0.046, 11.18]], "positions_angstrom": {"O1": [6.82, 2.32, 3.03], "O2": [4.35, 3.52, 1.99], "O3": [1.56, 0.94, 6.04], "O4": [7.08, 4.97, 2.16], "O5": [7.14, 5.18, 10.19], "O6": [6.42, 7.55, 11.11], "O7": [0.71, 6.9, 3.34], "O8": [3.23, 8.12, 7.2], "O9": [0.74, 7.63, 8.94], "O10": [10.51, 2.65, 7.23], "O11": [6.97, 9.9, 4.93], "O12": [10.38, 9.88, 4.13], "O13": [8.14, 3.71, 7.45], "O14": [9.22, 7.09, 1.08], "O15": [3.57, 2.72, 4.44], "O16": [8.65, 7.45, 4.79], "O17": [3.98, 8.42, 2.37], "O18": [5.56, 3.56, 8.51], "O19": [9.0, 10.28, 1.5], "O20": [3.34, 8.8, 10.35], "O21": [5.9, 2.5, 5.88], "O22": [1.92, 6.29, 5.55], "O23": [2.6, 9.15, 4.46], "O24": [1.3, 2.21, 9.91], "O25": [6.49, 4.95, 4.73], "O26": [5.84, 9.94, 0.78], "O27": [9.66, 2.1, 3.39], "O28": [3.05, 2.8, 7.58], "O29": [10.32, 4.84, 9.75], "O30": [8.89, 2.28, 9.84], "O31": [3.14, 5.52, 3.11], "O32": [10.57, 8.87, 6.55], "O33": [1.15, 9.35, 1.92], "O34": [1.94, 5.27, 8.32], "O35": [4.54, 6.24, 0.67], "O36": [6.33, 1.92, 11.17], "O37": [4.6, 0.31, 3.54], "O38": [4.3, 4.94, 6.59], "O39": [1.01, 3.81, 4.9], "O40": [1.94, 10.29, 8.63], "O41": [1.55, 3.63, 1.38], "O42": [9.92, 10.72, 8.69], "O43": [3.38, 4.0, 10.57], "O44": [7.91, 9.71, 10.26], "O45": [10.13, 5.88, 6.5], "O46": [10.47, 9.08, 10.67], "O47": [4.6, 10.59, 6.8], "O48": [6.67, 6.29, 7.18], "O49": [10.79, 1.36, 0.62], "O50": [6.79, 7.93, 2.67], "O51": [8.1, 8.82, 7.16], "O52": [8.65, 0.95, 5.89], "O53": [4.24, 0.82, 9.42], "O54": [1.63, 6.42, 0.53], "O55": [9.17, 5.02, 3.72], "O56": [5.76, 8.98, 8.79], "O57": [9.34, 3.94, 0.85], "O58": [4.66, 6.38, 8.94], "O59": [1.47, 1.1, 3.34], "O60": [4.83, 7.46, 4.8], "O61": [6.83, 0.99, 8.24], "O62": [3.39, 1.13, 1.27], "O63": [8.62, 7.1, 9.06], "Sn64": [8.69, 1.75, 7.75], "Sn65": [4.8, 8.21, 0.55], "Sn66": [8.45, 3.46, 2.54], "Sn67": [10.47, 0.45, 2.45], "Sn68": [0.3, 7.62, 1.49], "Sn69": [7.52, 6.29, 3.62], "Sn70": [10.86, 5.73, 4.62], "Sn71": [1.47, 1.63, 7.98], "Sn72": [6.08, 0.25, 10.08], "Sn73": [10.66, 3.22, 10.93], "Sn74": [2.84, 7.24, 4.0], "Sn75": [9.73, 8.71, 8.5], "Sn76": [3.09, 5.03, 1.15], "Sn77": [2.69, 2.49, 2.64], "Sn78": [3.8, 9.54, 8.42], "Sn79": [9.28, 0.36, 10.7], "Sn80": [6.56, 6.97, 9.16], "Sn81": [8.96, 9.43, 5.39], "Sn82": [5.5, 9.03, 3.79], "Sn83": [6.33, 4.29, 6.68], "Sn84": [3.76, 4.58, 8.67], "Zn85": [6.49, 9.94, 7.06], "Zn86": [1.63, 7.0, 7.34], "Zn87": [8.45, 6.78, 6.69], "Zn88": [1.22, 9.57, 5.7], "Zn89": [3.29, 12.52, 10.73], "Zn90": [3.48, 0.83, 5.2], "Zn91": [1.49, 9.11, 10.17], "Zn92": [2.88, 10.1, 2.59], "Zn93": [0.2, 2.08, 5.11], "Zn94": [7.9, 8.67, 1.0], "Zn95": [4.91, 1.86, 7.58], "Zn96": [9.08, 5.74, -0.34], "Zn97": [4.62, 6.89, 6.7], "Zn98": [2.78, 4.05, 5.71], "Zn99": [1.08, 5.97, 9.87], "Zn100": [5.31, 3.67, 3.74], "Zn101": [6.99, 3.27, 9.94], "Zn102": [7.03, 1.41, 4.76], "Zn103": [5.46, 1.4, 1.66], "Zn104": [10.04, 4.49, 7.8], "Zn105": [6.26, 5.5, 0.57], "Na106": [2.25, 10.15, 0.52]}}, "gap_in_hse06_ev": 2.51, "gap_in_r2scan_ev": 1.28, "levels": [{"charges": "+1/0", "above_valence_edge_in_hse06_ev": null, "below_conduction_edge_in_hse06_ev": null, "notes_on_hse06": ["Here there is no value, as a carrier is spread over the cell at charge 0."]}], "states_in_hse06": [{"charge": "+1", "unpaired_electrons": 0, "lowest_of_the_charges_tried_at_fermi_levels": "throughout the gap", "formation_energy_in_r2scan_ev": -3.05, "correction_included_in_hse06_ev": 0.22, "bonds_of_the_added_Na": "O at 2.16, O at 2.24, O at 2.40, O at 2.49, O at 2.56, O at 2.57 Å", "other_minima": [{"uncorrected_energy_over_this_in_hse06_ev": 0.14, "unpaired_electrons": 0}], "unpaired_electrons_tried_in_either_method": [0], "starts": {"HSE06": 2, "r²SCAN": 6}, "largest_force_ev_per_angstrom": 0.012, "relaxed_positions_of_atoms_that_moved_over_0.15_angstrom": {"O2": [4.32, 3.69, 1.89], "O9": [0.62, 7.52, 8.89], "O20": [3.36, 8.93, 10.44], "O24": [1.19, 2.33, 9.83], "O36": [6.17, 2.05, 11.09], "O43": [3.36, 4.16, 10.56], "O62": [3.6, 1.25, 1.38], "Sn76": [3.01, 5.16, 1.14], "Zn89": [4.47, 13.19, 11.31], "Zn91": [1.52, 8.76, 10.03], "Zn92": [2.89, 10.1, 2.78], "Zn101": [7.11, 3.32, 9.82], "Zn103": [5.57, 1.04, 1.99], "Na106": [2.55, 11.12, -0.25]}}, {"charge": "0", "unpaired_electrons": 1, "carriers": "some spread over the cell", "bonds_of_the_added_Na": "O at 2.16, O at 2.24, O at 2.40, O at 2.50, O at 2.56, O at 2.57 Å", "atoms_with_most_spin": [{"atom": "Sn66", "spin": 0.04, "from_the_added_atom_angstrom": 6.2, "bonds": "O at 1.96, O at 2.00, O at 2.06, O at 2.08, O at 2.08 Å"}], "other_minima": [{"uncorrected_energy_over_this_in_hse06_ev": 0.15, "unpaired_electrons": 1}], "unpaired_electrons_tried_in_either_method": [1], "starts": {"HSE06": 3, "r²SCAN": 19}, "largest_force_ev_per_angstrom": 0.01, "relaxed_positions_of_atoms_that_moved_over_0.15_angstrom": {"O2": [4.33, 3.68, 1.87], "O9": [0.62, 7.51, 8.89], "O20": [3.36, 8.93, 10.44], "O24": [1.2, 2.33, 9.83], "O36": [6.17, 2.05, 11.08], "O43": [3.37, 4.16, 10.55], "O62": [3.6, 1.25, 1.38], "Sn76": [3.01, 5.16, 1.14], "Zn89": [4.47, 13.18, 11.3], "Zn90": [3.54, 0.96, 5.26], "Zn91": [1.53, 8.75, 10.04], "Zn92": [2.88, 10.1, 2.79], "Zn100": [5.38, 3.75, 3.61], "Zn101": [7.11, 3.32, 9.82], "Zn103": [5.57, 1.03, 2.0], "Na106": [2.54, 11.11, -0.24]}}]}